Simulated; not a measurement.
{"formula": "Mo3As7", "space_group": "Im-3m", "property": "relaxed structure and formation energy", "method": {"name": "r²SCAN", "program": "dft", "known_error": "On compounds other than oxides and halides in our tests, it missed measured formation enthalpies by 0.06 eV per atom and volumes by 1.6% on average. Its competing phases and elements may have used any of our builds. Put on one zero, their energies agreed within 0.13 meV per atom in nine of ten, but about one magnetic run in fifty ended in another state."}, "notes": ["A learned potential took the relaxation's first steps, and DFT finished it. No distortion of lower symmetry was looked for, except any that an order of spins or orbitals brings, so the crystal may be unstable against one.", "The hull is built from a list of measured and predicted phases of these elements, in the same method. Most of those were relaxed by a learned potential and then loosely by DFT, which in a few left the potential's cell as it was.", "In our tests the cohesive energies of 22 transition metals missed by 0.4 eV per atom on average, and a compound carries its elements' errors in proportion.", "The states at the Fermi level are averaged over about 0.1 eV.", "A label such as As1 counts that element's sites, in the structure's order.", "The formation energy is relative to bcc Mo and black As (not its usual form).", "Our list of phases has no other structure of this formula, so none was compared."], "values": {"formation_energy_eV_per_atom": -0.159, "energy_above_hull_meV_per_atom": 82, "cohesive_energy_eV_per_atom": 3.86, "band_gap_eV": 0.0, "states_at_fermi_level_per_eV_per_atom": 0.56, "unenhanced_sommerfeld_coefficient_mJ_per_K2_per_mol_of_atoms": 1.31, "density_g_per_cm3": 7.71, "volume_Å3_per_atom": 17.5, "magnetic_order": "none", "dimensions_of_bonding": 3, "is_polar": false, "nearest_neighbours_Å": {"As–As": 2.49, "Mo–As": 2.59}, "neighbours": {"Mo": "8 As (4 at 2.59 and 4 at 2.65 Å) and 1 Mo at 2.89 Å [MoAs₈ square antiprism]", "As1": "4 Mo at 2.65 Å", "As2": "1 As at 2.49 Å and 3 Mo at 2.59 Å"}, "lowest_mixture_of_other_formulas": [{"formula": "MoAs2", "space_group": "C2/m", "share_of_atoms": 0.9, "formation_energy_eV_per_atom": -0.267, "structure_is_from": "the Materials Project"}, {"formula": "As", "share_of_atoms": 0.1}], "energy_above_that_mixture_meV_per_atom": 82}, "structure": {"cell": {"a": 8.879}, "sites": [["Mo", "12e", 0.3371, 0, 0], ["As", "12d", 0.25, 0, 0.5], ["As", "16f", 0.1689, 0.1689, 0.1689]], "relaxed_in": "r²SCAN", "before_relaxation": {"source": "a guess, made by putting other elements into another crystal's structure, and relaxing or resizing it with learned potentials", "space_group": "Im-3m", "cell": {"a": 8.884}, "sites": [["Mo", "12e", 0.3459, 0, 0], ["As", "12d", 0.25, 0, 0.5], ["As", "16f", 0.1643, 0.1643, 0.1643]]}}, "notes_on_the_results": {"notes": ["Through its 8 As, Mo shares a face with 1 Mo, edges with 4 Mo, and corners with 8 Mo.", "The relaxed crystal is itself among the listed phases, one built by analogy with a form of Mo₃Sb₇.", "No lower state came from starting with parallel or opposed spins. The first, coarse run had moments, which died in the relaxation."]}, "run_times": {"relaxation_and_ground_state": ["The learned potential PET-MAD, first guess at the structure, which DFT may not use (20 atoms): 13 s on 4 vCPUs (Intel Xeon).", "r²SCAN single point, 7 runs (20 atoms): from 17 s (3×3×3 k-mesh, spin-polarised) to 44 s (7×7×7 k-mesh) on 4 vCPUs (Intel Xeon), summing to 3.1 min.", "r²SCAN single point, 5 runs (spin-polarised, light settings): from 12 s (20 atoms, 5×5×5 k-mesh) to 35 s (40 atoms, 54 k-points) on 16 vCPUs, summing to 1.8 min.", "r²SCAN relaxation, 2 runs (20 atoms, 5×5×5 k-mesh, spin-polarised, 9 steps): 32 to 40 s each on 16 vCPUs (Intel Xeon).", "r²SCAN single point with band energies (20 atoms, 5×5×5 k-mesh, bands at 47 k-points): 13 s on 16 vCPUs (Intel Xeon).", "Together these used 64 vCPU-minutes."]}}